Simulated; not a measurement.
{"formula": "AuSnTe3", "space_group": "P-1", "property": "Mössbauer parameters", "of": {"nucleus": "119Sn"}, "method": {"name": "r²SCAN+rVV10", "program": "dft", "known_error": "In our tests its isomer shifts missed 27 measured ones by 0.12 mm/s on average, and its splittings were typically a quarter off, and too large for tin(II)."}, "notes": ["The parameters are for atoms at rest. Velocities are for the γ ray of 23.87 keV. The splitting has the sign of eQVzz, for the excited level's tabulated quadrupole moment Q of −132 mb (Stone, IAEA, INDC(NDS)-0833, 2021).", "The isomer shift is against CaSnO₃ or SnO₂, from the density at the nucleus by a straight line that is fitted to the measured shifts of 27 sites. How well it ranks similar crystals hasn't been tested.", "Spin–orbit coupling is left out, which can move the gradients at and beside Au, Sn and Te. In our tests it moved some heavy elements' by next to nothing, and Bi's in Bi₂Se₃ by over half.", "The remaining notes are on the crystal's structure and ground state.", "The crystal's structure is within 0.1 Å of space group C2/m."], "structure": {"cell": {"a": 4.124, "b": 6.464, "c": 13, "alpha": 82.36, "beta": 80.83, "gamma": 71.65}, "sites": [["Au", "2i", 0.2482, 0.3571, 0.1482], ["Sn", "2i", 0.4303, 0.7917, 0.3439], ["Te", "2i", 0.074, 0.4455, 0.3959], ["Te", "2i", 0.1188, 0.9265, 0.8408], ["Te", "2i", 0.3818, 0.356, 0.8714]], "relaxed_in": "r²SCAN+rVV10", "starting_structure": "a calculated one from the Alexandria database"}, "values": {"sites": {"Sn": {"isomer_shift_mm_per_s": 3.33, "quadrupole_splitting_mm_per_s": 0.87, "Vzz_1e21_V_per_m2": -10.3, "asymmetry": 0.4, "Vzz_axis": "at 42° to its shortest bond (to Te)"}}}, "ground_state": {"method": "r²SCAN+rVV10", "program": "dft", "energy_above_hull_meV_per_atom": 74, "magnetic_order": "none"}, "notes_on_the_results": {"notes": ["By Löwdin's projections, Sn's valence shell holds 1.88 s and 1.98 p electrons, of which the p orbital along the axis of Vzz holds 0.76 electrons, and the two across it 0.61 each on average. These counts move charge from anions to cations, so they compare only between sites with like neighbours, and to about 0.03 electron. In our tests an imbalance of under 0.2 electron followed the gradient poorly. In a few test crystals an s electron was worth about +3.6 mm/s of shift, and a p electron −0.4."]}, "run_times": {"this_property": ["r²SCAN+rVV10 single point with electric field gradients, 2 runs (10 atoms): 48 s (640 k-points) and 64 s (1,320 k-points) on 16 vCPUs (AMD EPYC).", "r²SCAN+rVV10 single point (10 atoms, 288 k-points): 38 s on 16 vCPUs (AMD EPYC).", "Together these used 40 vCPU-minutes."]}}